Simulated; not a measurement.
{"material": "amorphous Hf₅₅Si₃₆Ta₉ oxide", "nominal_atomic_percent": {"Hf": 18.06, "O": 67.16, "Si": 11.82, "Ta": 2.96}, "how_its_cells_were_made": "The learned potential PET-MAD-S 1.6 cooled 6 melts of about 99 atoms (starting temperature 4000 to 4400 K) at 89 to 97 K/ps, with its pressure corrected to DFT's, to 45% of their starting temperature, and then to 300 K in a few ps. VASP, in r²SCAN+rVV10 without spin, then relaxed each glass's atoms and volume at 0 K. Springs kept the hot anions from pairing. So fast a quench leaves more disorder than a real glass has, and the composition may really crystallise or unmix.", "cell": "Number 3 of 6. One cell's values scatter about the glass's.", "atoms_in_the_cell": {"Hf": 18, "O": 65, "Si": 12, "Ta": 2}, "structure": {"method": "A learned potential's quench, last relaxed in r²SCAN+rVV10 by our DFT code.", "cubic_cell_side_angstrom": 10.794, "positions_angstrom": {"Hf": [[3.41, 7.62, 6.31], [3.24, 2.2, 10.2], [10.29, 8.83, 7.19], [6.38, 7.79, 5.09], [5.19, 2.58, 4.31], [2.72, 1.74, 2.38], [3.98, 9.49, 3.36], [6.02, 0.67, 1.66], [1.6, 9.61, 0.77], [9.98, 8.22, 3.81], [6.42, 3.54, 10.02], [4.89, 5.99, 1.73], [9.06, 5.46, 1.23], [0.29, 0.55, 4.33], [7.25, 8.23, 2.09], [2.29, 3.09, 5.31], [4.64, 8.45, 10.31], [6.33, 4.9, 6.76]], "O": [[5.07, 1.91, 9.2], [8.39, 3.89, 3.2], [5.64, 4.44, 3.35], [6.85, 0.06, 8.36], [4.5, 1.93, 1.0], [4.74, 8.96, 5.19], [10.7, 4.93, 5.77], [5.44, 4.89, 8.63], [0.06, 3.05, 10.48], [1.0, 8.29, 2.33], [0.99, 8.07, 10.43], [3.34, 6.48, 8.01], [6.95, 1.76, 3.18], [6.5, 3.36, 5.62], [2.83, 7.88, 4.15], [9.54, 6.48, 10.46], [7.68, 3.15, 8.39], [5.56, 4.5, 0.63], [7.3, 5.92, 2.24], [0.66, 6.49, 3.86], [7.04, 1.58, 10.68], [2.3, 1.01, 8.5], [4.03, 6.45, 10.45], [5.99, 8.44, 8.85], [3.25, 4.02, 9.43], [10.1, 4.41, 8.33], [10.61, 9.6, 5.34], [3.54, 8.9, 1.42], [9.58, 7.33, 5.86], [2.5, 5.13, 5.27], [8.32, 4.01, 10.72], [1.59, 3.24, 7.25], [5.98, 7.54, 0.72], [10.39, 1.65, 8.2], [5.18, 6.46, 6.15], [7.91, 5.8, 7.53], [10.68, 7.01, 8.3], [2.96, 9.6, 9.79], [7.37, 5.79, 4.93], [3.97, 2.33, 5.85], [5.48, 10.41, 10.63], [9.19, 1.59, 1.89], [5.52, 7.37, 3.22], [0.01, 4.73, 1.7], [0.81, 9.81, 8.19], [5.86, 9.73, 2.57], [9.39, 1.67, 4.48], [7.97, 8.47, 3.99], [9.23, 7.43, 2.09], [3.48, 3.24, 3.53], [2.22, 0.8, 0.57], [9.95, 10.15, 3.0], [7.93, 10.12, 1.32], [2.9, 6.13, 2.19], [2.26, 3.36, 0.96], [4.47, 0.81, 3.26], [10.55, 10.47, 0.52], [2.05, 10.65, 3.14], [1.2, 1.09, 6.07], [8.74, 9.05, 8.38], [1.15, 5.46, 10.26], [1.37, 7.25, 6.25], [3.21, 9.38, 7.23], [7.1, 8.93, 6.5], [1.21, 2.26, 3.7]], "Si": [[3.91, 5.47, 9.13], [1.95, 7.15, 2.97], [1.13, 5.93, 5.34], [0.24, 6.78, 9.95], [9.41, 10.77, 1.56], [7.16, 4.95, 3.57], [2.36, 10.1, 8.37], [0.94, 4.18, 0.49], [1.09, 1.76, 7.55], [6.12, 0.71, 9.6], [8.53, 2.23, 3.26], [7.16, 9.26, 8.06]], "Ta": [[9.68, 5.85, 7.11], [9.41, 2.99, 9.19]]}}, "density": {"method": "The volume that VASP's r²SCAN+rVV10 gave after the learned potential's quench.", "known_error": "It was 4% from the measured density (root mean square) in 45 oxide glasses and dense films.", "g_per_cm3": 6.54}, "thermal_conductivity": {"method": "Calculated by the harmonic theory of Allen and Feldman, in r²SCAN+rVV10 without spin, by our plane-wave PAW DFT code. That relaxed the cell's atoms again at its volume, to 0.003 eV/Å, and found its force constants by perturbation theory, at 500 eV and Γ. They were interpolated to 4×4×4 wavevectors, with the long-ranged forces of the Born charges. A mode's diffusivity sums its couplings to the others by the heat flux, and we gave that sum's delta function a Gaussian's standard deviation of 1.3 meV, which is four spacings of the lower half of the modes. The modes have Bose–Einstein statistics, and the structure is frozen at every temperature. Anharmonicity, the long free paths of sound waves, any electrons' heat and a film's interfaces are left out.", "known_error": "It usually reads low, and it failed its check on films. For about 55 bulk oxide glasses at room temperature, it gave a median 0.8 of the measured value, and 0.65 to 1.1 for eight in ten. About a quarter of those were measured as diffusivities, which we multiplied by our own heat capacities. For 19 oxide and nitride films the median was 0.8 too, but that range was 0.5 to 1.6, and it predicted the changes between one laboratory's films no better than assuming none. In–Zn and In–Ga–Zn oxides read 0.45 to 0.75, and no oxide of Hf or Zr could be checked. Other temperatures are nearly unchecked, and the cold values can be much lower still, as Si₃N₄'s was at 100 K.", "at_300_k_w_per_m_k": 0.598, "along_x_y_and_z_at_300_k_w_per_m_k": [0.632, 0.617, 0.544], "by_temperature_w_per_m_k": {"100 K": 0.301, "150 K": 0.409, "200 K": 0.49, "250 K": 0.552, "300 K": 0.598, "400 K": 0.66, "500 K": 0.697, "600 K": 0.721}}, "dielectric_response": {"method": "Perturbation theory in r²SCAN+rVV10 by our DFT code, on a shifted 2×2×2 mesh, with the ions' part from the harmonic modes at Γ. One soft mode can dominate that part in a cell.", "known_error": "These weren't themselves checked against measurements. In 356 oxide cells both constants were a median 2% above those of a method in VASP, whose static constant erred by about 25% against measured oxides. That one was 1.6 to 1.8 times too high for five of nine films with much La or Zr, and only 0.4 to 0.6 of the four highest measured constants, those of Nb₂O₅, SrTa₂O₆, LaLuO₃ and a bismuth borate.", "electronic_dielectric_constant": 3.46, "static_dielectric_constant": 12.8, "mean_born_charges_e": {"Hf": 4.72, "O": -2.13, "Si": 3.52, "Ta": 5.49}}, "run_times": ["r²SCAN+rVV10 relaxation, perturbation theory with a field and Allen–Feldman sums in our DFT code (97 atoms): 601 s on 16 vCPUs (AMD EPYC)."]}